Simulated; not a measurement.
{"material": "amorphous Si₄₆Al₂₅Ti₂₀B₉ oxide", "family": "silicate glasses and oxynitrides", "design": {"base": "Si", "second": "Ti", "second_percent": 20, "third": "B", "third_percent": 9, "fourth": "Al", "fourth_percent": 25, "nitrogen": 0}, "nominal_atomic_percent": {"Al": 8.83, "B": 3.18, "O": 64.66, "Si": 16.25, "Ti": 7.07}, "method": "One cell of this glass, which learned potentials quenched from the melt and DFT then relaxed. One cell's values scatter about the glass's. Springs kept the hot anions from pairing. So fast a quench leaves more disorder than a real glass has, and the composition may really crystallise or unmix. VASP then calculated the cells in r²SCAN+rVV10 at one k-point, without spin. A cell counts as relaxed if no force is over 0.15 eV/Å. A learned potential proposes how the ions follow a strain or a field, and directions in which it slides are pinned. That can leave one cell's modulus a fifth too high. The moduli are Voigt's averages, an upper bound. Neighbours are counted within 1.32 times the cation's usual distance to its three nearest anions, and their means are over the cations. The mean bond length averages each kind of bond's median. The formation energy is from the elements' crystals and molecules, whose runs had their own cutoff and k-meshes, with no correction. The electrons' responses are plain r²SCAN's. The spectrum is of independent electrons on a finer mesh, with the empty bands raised by HSE06's shift. Tauc's line is fitted where α is 30,000 to 200,000 per cm, and no gap is given where it ends well below the cells' lowest transitions. The index is at 633 nm, from ε∞ in a finite field, with that spectrum's dispersion.", "check_against_measurements": {"summary": "Against measurements on dense films and bulk glasses of oxides and oxynitrides, this method's mean error, and its root-mean-square error in a change, were: density 1% low and 5% (45 cases); Young's modulus 18% low and 21% (29 cases); index 1% high and 3% (34 cases); dielectric constant κ 3% low and 37% (76 cases); Tauc gap 13% low and 23% (31 cases, and 1 with no value). Over amorphous materials of all sorts, they were 1% high and 2% for 50 bond lengths, and 1% high and 13% for 53 coordination numbers. No formation energy or thermal conductivity was compared.", "properties": {"density": {"bar": "met", "least_change_taken_as_resolved": "12%"}, "Young's modulus": {"bar": "missed, with an error in a change of 21% (23% among films), against a bar of 11% and 64% for predicting no change", "least_change_taken_as_resolved": "26%"}, "refractive index": {"bar": "missed, with an error in a change of 4.1% among films, against a bar of 3.5% and 19% for predicting no change", "least_change_taken_as_resolved": "7%"}, "dielectric constant κ": {"bar": "missed, with an error in a change of 37% (45% among films), against a bar of 15% and 90% for predicting no change", "least_change_taken_as_resolved": "57%"}, "Tauc gap": {"bar": "missed, with an error in a change of 23%, against a bar of 9% and 39% for predicting no change", "least_change_taken_as_resolved": "26%"}, "mean bond length": {"bar": "missed, with an error in a change of 2.7% among films, against a bar of 2% and 22% for predicting no change", "least_change_taken_as_resolved": "4%"}, "mean coordination number": {"bar": "missed, with an error in a change of 13% (15% among films), against a bar of 10% and 69% for predicting no change", "least_change_taken_as_resolved": "17%"}}}, "atoms_in_the_cell": {"Al": 9, "B": 3, "O": 64, "Si": 16, "Ti": 7}, "density_g_per_cm3": 2.696, "mean_coordination": 4.229, "mean_bond_length_angstrom": 1.71, "formation_energy_ev_per_atom": -2.998, "failures": ["It gave no elastic constants. They came out unstable, which this method's noise can cause."], "structure_from_the_learned_potential": {"cubic_cell_side_angstrom": 10.9, "positions_angstrom": {"Al": [[8.001, 8.92, 10.267], [3.104, 10.624, 2.486], [9.764, 1.96, 2.295], [1.472, 7.811, 3.15], [5.387, 9.98, 4.555], [7.227, 0.626, 8.801], [5.284, 4.962, 5.432], [1.819, 6.456, 6.978], [8.041, 6.054, 0.317]], "B": [[0.246, 4.541, 7.076], [1.65, 8.631, 0.866], [4.312, 4.072, 2.703]], "O": [[9.39, 0.387, 2.973], [10.836, 4.131, 5.817], [0.559, 1.656, 5.228], [1.469, 4.822, 7.513], [2.821, 7.154, 8.282], [7.284, 7.592, 0.152], [3.404, 5.58, 10.006], [10.677, 7.308, 3.731], [9.422, 8.393, 9.373], [8.157, 3.949, 6.072], [8.028, 6.564, 7.298], [2.55, 7.782, 0.117], [6.537, 6.167, 5.138], [1.677, 3.853, 3.938], [1.419, 8.722, 4.768], [0.383, 2.368, 1.61], [2.375, 0.121, 4.027], [5.518, 7.581, 8.685], [4.453, 5.698, 6.802], [6.614, 1.47, 10.294], [10.389, 10.212, 6.12], [4.129, 4.811, 3.933], [6.981, 9.733, 8.888], [4.777, 10.794, 3.048], [2.011, 3.66, 0.062], [4.765, 9.959, 7.595], [3.014, 10.686, 9.263], [8.231, 3.135, 8.82], [4.657, 3.365, 10.263], [0.197, 7.363, 6.933], [0.502, 7.842, 1.48], [8.758, 7.935, 5.312], [6.483, 1.46, 7.53], [9.306, 6.084, 1.552], [8.9, 0.747, 9.26], [3.06, 0.512, 0.953], [3.975, 9.131, 5.041], [8.757, 5.767, 9.611], [3.947, 4.667, 1.563], [1.202, 9.722, 0.108], [6.814, 0.776, 2.001], [4.739, 2.805, 2.763], [0.682, 6.508, 9.646], [7.239, 2.568, 3.945], [10.474, 3.066, 9.983], [8.948, 8.564, 2.293], [8.048, 10.324, 0.491], [5.487, 0.799, 5.216], [8.677, 2.137, 0.939], [2.311, 10.351, 6.688], [5.334, 3.297, 5.918], [8.872, 1.421, 5.687], [10.049, 4.905, 7.816], [3.893, 1.456, 7.27], [1.193, 1.273, 10.182], [9.799, 3.061, 3.837], [6.251, 4.792, 8.599], [2.322, 6.143, 5.372], [2.205, 6.27, 2.837], [6.503, 8.537, 6.426], [7.006, 9.752, 3.968], [2.371, 9.02, 2.155], [6.996, 4.568, 0.36], [10.5, 1.788, 7.619]], "Si": [[0.779, 2.606, 0.076], [7.614, 1.009, 0.602], [5.298, 1.817, 6.516], [9.614, 2.163, 8.952], [0.414, 3.154, 4.658], [2.461, 5.307, 4.047], [2.148, 0.064, 10.611], [9.999, 7.359, 2.206], [5.921, 8.919, 7.892], [3.429, 10.867, 7.741], [3.494, 4.216, 0.067], [2.539, 9.885, 5.136], [8.448, 2.796, 4.961], [10.343, 0.937, 6.211], [2.241, 6.833, 9.797], [7.432, 7.251, 5.936]], "Ti": [[4.729, 5.997, 8.465], [5.8, 1.493, 3.363], [10.494, 8.418, 5.523], [8.191, 4.751, 7.76], [6.485, 3.517, 9.993], [8.116, 10.097, 2.609], [9.986, 6.837, 8.784]]}}, "structure_relaxed_by_dft": {"cubic_cell_side_angstrom": 10.867, "positions_angstrom": {"Al": [[7.967, 8.885, 10.245], [3.14, 10.566, 2.5], [9.767, 1.941, 2.276], [1.462, 7.759, 3.126], [5.4, 9.905, 4.639], [7.174, 0.622, 8.79], [5.225, 4.946, 5.441], [1.855, 6.451, 6.932], [8.008, 6.014, 0.29]], "B": [[0.301, 4.521, 7.068], [1.587, 8.687, 0.883], [4.316, 4.011, 2.703]], "O": [[9.399, 0.379, 2.966], [0.008, 4.066, 5.82], [0.57, 1.603, 5.197], [1.523, 4.828, 7.508], [2.793, 7.214, 8.232], [7.237, 7.545, 0.133], [3.394, 5.689, 10.016], [10.649, 7.228, 3.719], [9.386, 8.389, 9.334], [8.164, 3.955, 6.016], [8.056, 6.583, 7.276], [2.491, 7.918, 0.06], [6.488, 6.141, 5.167], [1.682, 3.811, 3.881], [1.403, 8.677, 4.735], [0.416, 2.342, 1.585], [2.412, 0.111, 4.039], [5.505, 7.517, 8.626], [4.344, 5.652, 6.8], [6.576, 1.485, 10.28], [10.353, 10.144, 6.102], [4.118, 4.786, 3.913], [6.94, 9.697, 8.871], [4.8, 10.68, 3.094], [1.981, 3.772, 0.082], [4.74, 9.927, 7.571], [2.976, 10.544, 9.259], [8.22, 3.136, 8.757], [4.593, 3.472, 10.071], [0.199, 7.323, 6.894], [0.465, 7.841, 1.474], [8.716, 7.899, 5.223], [6.4, 1.518, 7.581], [9.252, 6.039, 1.545], [8.85, 0.75, 9.239], [3.137, 0.486, 0.964], [3.965, 9.042, 5.06], [8.747, 5.746, 9.564], [4.021, 4.606, 1.538], [1.113, 9.836, 0.215], [6.789, 0.767, 2.008], [4.684, 2.728, 2.809], [0.672, 6.517, 9.622], [7.2, 2.531, 3.952], [10.444, 3.044, 9.95], [8.883, 8.516, 2.314], [8.02, 10.292, 0.491], [5.437, 0.768, 5.269], [8.653, 2.14, 0.953], [2.276, 10.272, 6.68], [5.263, 3.283, 5.917], [8.847, 1.405, 5.683], [10.054, 4.89, 7.779], [3.81, 1.44, 7.289], [1.356, 1.38, 10.112], [9.784, 3.035, 3.822], [6.283, 4.795, 8.473], [2.272, 6.125, 5.301], [2.204, 6.224, 2.76], [6.485, 8.536, 6.391], [7.032, 9.817, 4.037], [2.345, 9.001, 2.172], [6.954, 4.525, 0.292], [10.489, 1.744, 7.601]], "Si": [[0.812, 2.649, 0.061], [7.589, 1.011, 0.613], [5.218, 1.814, 6.538], [9.585, 2.153, 8.911], [0.44, 3.109, 4.635], [2.45, 5.274, 3.988], [2.172, 0.095, 10.607], [9.942, 7.318, 2.206], [5.89, 8.881, 7.871], [3.38, 10.798, 7.743], [3.478, 4.284, 0.042], [2.536, 9.818, 5.131], [8.434, 2.774, 4.934], [10.32, 0.9, 6.19], [2.22, 6.916, 9.742], [7.42, 7.234, 5.915]], "Ti": [[4.727, 5.919, 8.455], [5.774, 1.433, 3.403], [10.46, 8.36, 5.488], [8.201, 4.75, 7.695], [6.45, 3.499, 9.874], [8.096, 10.08, 2.631], [9.96, 6.836, 8.738]]}}, "run_times": ["melt and quench on the learned potential PET-MAD-S 1.6 (with VASP's single points, to correct its pressure), 6 runs (99 to 102 atoms): 6,789 to 8,292 s each on 4 vCPUs (AMD EPYC).", "r²SCAN+rVV10 relaxation in VASP, 6 runs (99 to 102 atoms): 540 to 2,110 s each on 16 vCPUs (AMD EPYC).", "r²SCAN response to a field in VASP, 4 runs (99 to 102 atoms): 1,125 to 2,025 s each on 16 vCPUs (AMD EPYC, Intel Xeon).", "r²SCAN response to a field in VASP (again, by damped steps, as the Born charges had missed their sum rule) (99 atoms): 1,658 s on 16 vCPUs (AMD EPYC).", "r²SCAN+rVV10 force constants in VASP, 4 runs (99 to 102 atoms): 572 to 736 s each on 16 vCPUs (AMD EPYC, Intel Xeon).", "r²SCAN+rVV10 elastic constants in VASP, 5 runs (99 to 102 atoms): 858 to 1,078 s each on 16 vCPUs (AMD EPYC, Intel Xeon).", "HSE06 levels in VASP, 4 runs (99 to 102 atoms): 143 to 171 s each on 16 vCPUs (AMD EPYC, Intel Xeon).", "r²SCAN optical spectrum in VASP, 4 runs (99 to 102 atoms): 467 to 675 s each on 16 vCPUs (AMD EPYC, Intel Xeon).", "r²SCAN+rVV10 elastic constants in VASP, with no result: 1,129 s on 16 vCPUs (AMD EPYC)."]}